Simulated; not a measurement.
{"formula": "Co5(TeO3)4Br2", "space_group": "C2/c", "property": "electric field gradients and quadrupole couplings", "method": {"name": "r²SCAN+U+rVV10 (U = 2.3 eV on Co)", "program": "dft", "known_error": "In our tests on 74 crystals, none a known magnet or with a U, 83 quadrupole couplings lay typically 10% from the measured ones, but small ones can be far off, and in four salts with nearly degenerate d orbitals Fe's Mössbauer splittings were mostly 1.6 to 3 times too large."}, "notes": ["The gradients are for atoms at rest. Vzz is the tensor's principal value of largest size. A coupling is the size of eQVzz/h, for the isotope's tabulated quadrupole moment Q (Stone, IAEA, INDC(NDS)-0833, 2021). A site's number counts its element's sites in the structure's order.", "Spin–orbit coupling is left out, which can move the gradients at and beside Te. In our tests it moved some heavy elements' by next to nothing, and Bi's in Bi₂Se₃ by over half.", "The gradients are those of the magnetic state, whose order, uneven filling of the orbitals or slight distortion can give a site a gradient or an asymmetry that the structure's symmetry forbids. Where it makes a site's atoms differ, the largest is given. An NQR line leaves out the hyperfine field of that order, which would split it.", "The remaining notes are on the crystal's structure and ground state.", "In our tests on oxides, the gap in r²SCAN with a U missed measured ones by 0.5 eV on average, and was about as often too wide as too narrow.", "r²SCAN+U+rVV10 can choose the wrong magnetic order, or give one to a crystal that really has none."], "caution": "Some of these results are doubtful; see the notes after them.", "structure": {"cell": {"a": 20.075, "b": 5.258, "c": 16.299, "beta": 124.04}, "sites": [["Co", "4e", 0, 0.2365, 0.25], ["Co", "8f", 0.0082, 0.2201, 0.618], ["Co", "8f", 0.0872, 0.2196, 0.4721], ["Te", "8f", 0.1249, 0.3118, 0.1395], ["Te", "8f", 0.1451, 0.2889, 0.8767], ["Br", "8f", 0.2407, 0.3168, 0.6019], ["O", "8f", 0.0413, 0.1638, 0.1456], ["O", "8f", 0.0634, 0.4951, 0.3673], ["O", "8f", 0.0698, 0.3919, 0.5686], ["O", "8f", 0.0773, 0.0097, 0.8554], ["O", "8f", 0.0938, 0.1388, 0.021], ["O", "8f", 0.1132, 0.34, 0.7477]], "relaxed_in": "r²SCAN+U+rVV10 (U = 2.3 eV on Co)", "starting_structure": "a calculated one from the Materials Project"}, "values": {"sites": {"Co1": {"Vzz_1e21_V_per_m2": -7.92, "asymmetry": 0.57, "isotope": "59Co", "quadrupole_coupling_size_MHz": 80.5, "highest_NQR_line_MHz": 16.7}, "Co2": {"Vzz_1e21_V_per_m2": -8.62, "asymmetry": 0.63, "isotope": "59Co", "quadrupole_coupling_size_MHz": 87.5, "highest_NQR_line_MHz": 18.0}, "Co3": {"Vzz_1e21_V_per_m2": -9.1, "asymmetry": 0.78, "isotope": "59Co", "quadrupole_coupling_size_MHz": 92.4, "highest_NQR_line_MHz": 18.5}, "Te1": {"Vzz_1e21_V_per_m2": -47.1, "asymmetry": 0.22}, "Te2": {"Vzz_1e21_V_per_m2": -48.6, "asymmetry": 0.19}, "Br": {"Vzz_1e21_V_per_m2": -11.2, "asymmetry": 0.71, "Vzz_axis": "at 89° to its shortest bond (to Co)", "isotope": "79Br", "quadrupole_coupling_size_MHz": 83.6, "highest_NQR_line_MHz": 45.2}, "O1": {"Vzz_1e21_V_per_m2": 10.2, "asymmetry": 0.16, "isotope": "17O", "quadrupole_coupling_size_MHz": 6.29, "highest_NQR_line_MHz": 1.88}, "O2": {"Vzz_1e21_V_per_m2": 8.1, "asymmetry": 0.11, "isotope": "17O", "quadrupole_coupling_size_MHz": 5.01, "highest_NQR_line_MHz": 1.5}, "O3": {"Vzz_1e21_V_per_m2": 11.5, "asymmetry": 0.82, "isotope": "17O", "quadrupole_coupling_size_MHz": 7.09, "highest_NQR_line_MHz": 1.93}, "O4": {"Vzz_1e21_V_per_m2": 10.5, "asymmetry": 0.16, "isotope": "17O", "quadrupole_coupling_size_MHz": 6.48, "highest_NQR_line_MHz": 1.93}, "O5": {"Vzz_1e21_V_per_m2": 10.2, "asymmetry": 0.23, "isotope": "17O", "quadrupole_coupling_size_MHz": 6.33, "highest_NQR_line_MHz": 1.88}, "O6": {"Vzz_1e21_V_per_m2": 11.2, "asymmetry": 0.34, "isotope": "17O", "quadrupole_coupling_size_MHz": 6.94, "highest_NQR_line_MHz": 2.04}}}, "ground_state": {"method": "r²SCAN+U+rVV10", "program": "dft", "energy_above_hull_meV_per_atom": 0, "magnetic_order": "antiferromagnetic", "kind_of_order_is_decided_in_this_method": false}, "notes_on_the_results": {"notes": ["By Löwdin's projections, Br's p orbital along the axis of Vzz holds 1.92 electrons, and the two across it 1.84 each on average. These counts move charge from anions to cations, so they compare only between sites with like neighbours, and to about 0.03 electron. In our tests an imbalance of under 0.2 electron followed the gradient poorly.", "Where the asymmetry is near 1, Vzz's sign and axis say little.", "The remaining notes are on the crystal's structure and ground state.", "The magnetic order is undecided, since the lowest states are too close to rank with confidence.", "The gap depends on the order: in r²SCAN+U+rVV10 and on the same k-points, another state, with a net moment of 3.0 μB per formula unit, has a gap that is 0.08 eV narrower.", "The electrons with a U may settle in several states, and this is the lowest that a search found in this cell."]}, "run_times": {"this_property": ["r²SCAN+U+rVV10 single point with electric field gradients (46 atoms, 81 k-points, spin-polarised): 8.9 min on 16 vCPUs (AMD EPYC).", "r²SCAN+U+rVV10 single point (46 atoms, 81 k-points, spin-polarised): 8.3 min on 16 vCPUs (AMD EPYC).", "Together these used 4.6 vCPU-hours."]}}